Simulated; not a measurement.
{"formula": "KGeO2(OH)", "space_group": "Cmc2_1", "property": "relaxed structure and formation energy", "method": {"name": "r²SCAN", "program": "dft", "known_error": "On oxides and halides in our tests, it missed measured formation enthalpies by 0.07 eV per atom and volumes by 1% on average. Its competing phases and elements may have used any of our builds. Put on one zero, their energies agreed within 0.13 meV per atom in nine of ten, but about one magnetic run in fifty ended in another state."}, "notes": ["A learned potential took the relaxation's first steps, and DFT finished it. No distortion of lower symmetry was looked for, except any that an order of spins or orbitals brings, so the crystal may be unstable against one.", "The hull is built from a list of measured and predicted phases of these elements, in the same method. Most of those were relaxed by a learned potential and then loosely by DFT, which in a few left the potential's cell as it was.", "A label such as K1 counts that element's sites, in the structure's order.", "The formation energy is relative to bcc K, diamond Ge, O₂ molecules and H₂ molecules.", "Our list of phases has no other structure of this formula, so none was compared.", "The gap in r²SCAN is typically 20 to 30% too narrow, by our tests."], "values": {"formation_energy_eV_per_atom": -1.727, "energy_above_hull_meV_per_atom": 0, "cohesive_energy_eV_per_atom": 4.33, "band_gap_eV": 4.23, "gap_is_direct": false, "least_direct_gap_eV": 4.29, "density_g_per_cm3": 3.13, "volume_Å3_per_atom": 14.19, "magnetic_order": "none", "dimensions_of_bonding": 3, "is_polar": true, "nearest_neighbours_Å": {"O–H": 1.0, "Ge–O": 1.69, "K–O": 2.65}, "neighbours": {"K1 and K2": "8 O at 2.65 to 3.10 Å", "K3": "6 O at 2.66 to 3.17 Å [4 more O at 3.51 to 3.61 Å]", "Ge1, Ge2 and Ge3": "4 O at 1.69 to 1.79 Å [GeO₄ tetrahedron, angles 102 to 118°]", "O1 and O4": "1 H at 1.57 Å (bonded to another atom), 1 Ge at 1.69 Å and 4 K at 2.93 to 3.17 Å", "O2, O3 and O8": "1 H at 1.00 to 1.03 Å, 1 Ge at 1.76 to 1.77 Å and 2 K at 2.67 to 2.85 Å", "O5 and O6": "2 Ge at 1.78 to 1.79 Å (128 to 131° apart) and 2 K at 2.82 to 3.00 Å", "O7": "1 H at 1.52 Å (bonded to another atom), 1 Ge at 1.70 Å and 2 K at 2.65 and 2.66 Å", "H1, H2 and H3": "1 O at 1.00 to 1.03 Å, facing 1 O at 1.52 to 1.57 Å (O–H···O 176 to 180°)"}, "shortest_distances_of_other_pairs_Å": {"Ge–Ge": 3.21, "K–Ge": 3.5, "K–K": 3.83}, "lowest_mixture_of_other_formulas": [{"formula": "K2Ge4O9", "space_group": "P-3c1", "share_of_atoms": 0.417, "formation_energy_eV_per_atom": -1.929}, {"formula": "K2Ge(OH)6", "space_group": "R-3", "share_of_atoms": 0.417, "formation_energy_eV_per_atom": -1.443, "structure_is_from": "OQMD"}, {"formula": "K2GeO3", "space_group": "Cmce", "share_of_atoms": 0.167, "formation_energy_eV_per_atom": -1.932, "structure_is_by_analogy": true}], "energy_above_that_mixture_meV_per_atom": 0}, "structure": {"cell": {"a": 11.887, "b": 9.973, "c": 11.494}, "sites": [["K", "4a", 0, 0.065, 0], ["K", "4a", 0, 0.4338, 0.0922], ["K", "8b", 0.246, 0.0122, 0.2958], ["Ge", "4a", 0, 0.2366, 0.7321], ["Ge", "4a", 0, 0.2653, 0.3591], ["Ge", "8b", 0.2028, 0.2604, 0.5435], ["O", "4a", 0, 0.0672, 0.7409], ["O", "4a", 0, 0.1895, 0.2202], ["O", "4a", 0, 0.3098, 0.8722], ["O", "4a", 0, 0.4344, 0.3475], ["O", "8b", 0.1168, 0.1902, 0.4316], ["O", "8b", 0.1166, 0.3147, 0.6615], ["O", "8b", 0.2204, 0.104, 0.0023], ["O", "8b", 0.2205, 0.3806, 0.0902], ["H", "4a", 0, 0.0895, 0.229], ["H", "4a", 0, 0.4096, 0.8627], ["H", "8b", 0.2467, 0.4692, 0.0529]], "relaxed_in": "r²SCAN", "before_relaxation": {"source": "a guess, made by putting other elements into another crystal's structure, and relaxing or resizing it with learned potentials", "space_group": "Cmc2_1", "cell": {"a": 11.929, "b": 10.001, "c": 11.573}, "sites": [["K", "4a", 0, 0.069, 0], ["K", "4a", 0, 0.4314, 0.0939], ["K", "8b", 0.2465, 0.01, 0.2977], ["Ge", "4a", 0, 0.235, 0.7321], ["Ge", "4a", 0, 0.2646, 0.3606], ["Ge", "8b", 0.2024, 0.2582, 0.5441], ["O", "4a", 0, 0.0663, 0.743], ["O", "4a", 0, 0.1907, 0.2218], ["O", "4a", 0, 0.309, 0.8711], ["O", "4a", 0, 0.4331, 0.3495], ["O", "8b", 0.1165, 0.189, 0.4325], ["O", "8b", 0.1168, 0.3124, 0.6619], ["O", "8b", 0.2204, 0.1075, 0.0026], ["O", "8b", 0.2218, 0.3835, 0.0902], ["H", "4a", 0, 0.0912, 0.2303], ["H", "4a", 0, 0.4081, 0.8614], ["H", "8b", 0.2481, 0.4717, 0.0534]]}}, "notes_on_the_results": {"notes": ["Through its 4 O, each Ge shares corners with 2 Ge (Ge–O–Ge 128 to 131°). That count leaves out K.", "The relaxed crystal is itself among the listed phases, one built by analogy with a form of KHSiO₃.", "No moments survive from a start with parallel spins.", "The band gap is indirect, from the zone-boundary point k = (1, 0, 0) to Γ. The least direct gap lies at Γ. Here k is in the reciprocal axes of the conventional cell."]}, "run_times": {"relaxation_and_ground_state": ["The learned potential PET-MAD, first guess at the structure, which DFT may not use (48 atoms): 15 s on 4 vCPUs (Intel Xeon).", "r²SCAN single point, 2 runs (48 atoms): 26 s (16 k-points, spin-polarised) and 38 s (72 k-points) on 16 vCPUs (Intel Xeon).", "r²SCAN relaxation (48 atoms, 16 k-points, 6 steps): 14 s on 16 vCPUs (AMD EPYC).", "r²SCAN single point with band energies, 2 runs (48 atoms, 16 k-points): 23 s (bands at 8 k-points) and 1.7 min (bands at 40 k-points) on 16 vCPUs (Intel Xeon).", "Together these used 55 vCPU-minutes."]}}